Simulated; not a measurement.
{"material": "amorphous CaO on Si", "family": "amorphous insulators on silicon, germanium and other cubic channels", "design": {"channel": "Si", "host": "Ca", "guest": null, "share": 0.2, "nitrogen": 0}, "what": "one periodic stack of amorphous CaO and Si(001), with two interfaces", "formula": "Ca62O78Si88", "method": "A stack is periodic, with two abrupt interfaces on Si(001), and has no native oxide, interlayer, hydrogen or fixed charge. The insulator has just enough extra anions to take the electrons of the faces' cut bonds. The insulator was melted and quenched between the faces by the learned potential PET-MAD, with every mass set to 25 u, under restraints that keep the channel whole, its back bonds free of anions, the anions apart and the film unpolarised. Then r²SCAN relaxed it for up to about eight steps at one k-point, with the channel's inner planes held, and lined up the two sides by the potentials at their atoms. The insulator's edges are medians over 6 cells of the glass alone, which PET-MAD quenched and r²SCAN relaxed. They are from PBE0 with 1/ε∞ of exact exchange, in one snapshot of PET-MAD's zero-point and 300 K vibrations. The channel's edges are HSE06's at r²SCAN's lattice, with the valence edge raised as spin–orbit coupling raises r²SCAN's. The code is our DFT code, but for the channel's lattice and spin–orbit shift and the glass's ε∞, which are VASP's.", "check_against_measurements": {"summary": "This method failed its check, against internal photoemission from one group on 12 channels and photoemission from seven groups on silicon. Between channels, a change in the insulator's conduction edge over the channel's valence edge was 0.68 eV off (root mean square), where 0.5 was allowed and predicting no change gives 0.70. A change of insulator was 0.69 eV off for electrons, against 0.64, and 0.87 for holes, against 0.92. Without silica, both were about twice as far off as predicting no change. Against internal photoemission, the conduction edges of insulators other than silica lay 0.5 eV too low on silicon, on average, and 0.5 eV too high on germanium. Barriers for holes were 0.7 eV too high on average, and Al₂O₃'s and HfO₂'s on silicon 0.9 to 2.3 eV too high. Nine of the alloy channels weren't compared, SiGe among them. The channel's gap, which the barrier for electrons subtracts, is unchecked, as are the density, the permittivity and the bonds.", "properties": {}}, "caveats": ["The potential feels no long-range field, and it sets where the ions near the interface end up, and so the interface's dipole. Melting eight pairs again in r²SCAN moved their mean barriers by up to 0.7 eV, and the standard errors leave that out.", "A stack has a gap if r²SCAN gives it over 0.3 eV at its one k-point. The others are averaged in, and the mean is unsound if they are the majority.", "By our own rule, a cell is partly crystallised if its cations' strongest Bragg peak is over half a perfect crystal's. Glassy ones have 0.15 to 0.4 of it, and some lie between.", "The hybrid's gaps of these glasses can miss those of real films by about 2 eV either way. Silica's is 9.9 eV against a measured 8.9 (Afanas'ev and Stesmans, 2000)."], "this_stack": {"electron_barrier_ev": 1.545, "hole_barrier_ev": 2.106, "r2scan_gap_at_one_k_point_ev": 0.871}, "mean_of_all_stacks": {"electron_barrier_ev": 1.074, "hole_barrier_ev": 2.576, "percent_with_a_gap": 90.0}, "partly_crystallised": false, "strongest_bragg_peak_of_the_cations": 0.305, "mean_atom_of_the_channel_faces": {"bonds_to_insulator_anions": 2.062, "bonds_to_insulator_cations": 0.0, "bonds_along_the_face": 0.0, "share_with_under_four_bonds": 0.0}, "largest_force_left_ev_angstrom": 0.082, "quench_ps": 13.8, "structure_from_learned_potential": {"lattice_angstrom": [[10.88, 0.0, 0.0], [0.0, 10.88, 0.0], [0.0, 0.0, 35.83]], "sites_fractional": [["Si", 0.0338, 0.0041, 0.3774], ["Si", 0.2426, 0.2034, 0.4034], ["Si", 0.9919, 0.4664, 0.3798], ["Si", 0.2833, 0.7655, 0.3794], ["Si", 0.4908, 0.975, 0.3794], ["Si", 0.7853, 0.2609, 0.3771], ["Si", 0.5237, 0.505, 0.3805], ["Si", 0.7264, 0.716, 0.3812], ["Si", 0.1419, 0.3616, 0.3444], ["Si", 0.3732, 0.1318, 0.3483], ["Si", 0.1399, 0.8678, 0.3398], ["Si", 0.3823, 0.6165, 0.3421], ["Si", 0.6358, 0.3713, 0.3421], ["Si", 0.8899, 0.1184, 0.3401], ["Si", 0.6286, 0.8651, 0.3412], ["Si", 0.8765, 0.6142, 0.3437], ["Si", 0.0083, 0.2544, 0.3037], ["Si", 0.257, 0.0067, 0.3046], ["Si", 0.9992, 0.7467, 0.305], ["Si", 0.248, 0.4974, 0.3046], ["Si", 0.4993, 0.2487, 0.3061], ["Si", 0.7519, 0.9981, 0.3042], ["Si", 0.4995, 0.7472, 0.3031], ["Si", 0.7519, 0.4996, 0.3031], ["Si", 0.125, 0.125, 0.2657], ["Si", 0.375, 0.375, 0.2657], ["Si", 0.125, 0.625, 0.2657], ["Si", 0.375, 0.875, 0.2657], ["Si", 0.625, 0.125, 0.2657], ["Si", 0.875, 0.375, 0.2657], ["Si", 0.625, 0.625, 0.2657], ["Si", 0.875, 0.875, 0.2657], ["Si", 0.0, 0.0, 0.2277], ["Si", 0.25, 0.25, 0.2277], ["Si", 0.0, 0.5, 0.2277], ["Si", 0.25, 0.75, 0.2277], ["Si", 0.5, 0.0, 0.2277], ["Si", 0.75, 0.25, 0.2277], ["Si", 0.5, 0.5, 0.2277], ["Si", 0.75, 0.75, 0.2277], ["Si", 0.125, 0.375, 0.1898], ["Si", 0.375, 0.125, 0.1898], ["Si", 0.125, 0.875, 0.1898], ["Si", 0.375, 0.625, 0.1898], ["Si", 0.625, 0.375, 0.1898], ["Si", 0.875, 0.125, 0.1898], ["Si", 0.625, 0.875, 0.1898], ["Si", 0.875, 0.625, 0.1898], ["Si", 0.0, 0.25, 0.1518], ["Si", 0.25, 0.0, 0.1518], ["Si", 0.0, 0.75, 0.1518], ["Si", 0.25, 0.5, 0.1518], ["Si", 0.5, 0.25, 0.1518], ["Si", 0.75, 0.0, 0.1518], ["Si", 0.5, 0.75, 0.1518], ["Si", 0.75, 0.5, 0.1518], ["Si", 0.125, 0.125, 0.1139], ["Si", 0.375, 0.375, 0.1139], ["Si", 0.125, 0.625, 0.1139], ["Si", 0.375, 0.875, 0.1139], ["Si", 0.625, 0.125, 0.1139], ["Si", 0.875, 0.375, 0.1139], ["Si", 0.625, 0.625, 0.1139], ["Si", 0.875, 0.875, 0.1139], ["Si", 0.001, 0.0002, 0.0763], ["Si", 0.2469, 0.2536, 0.0756], ["Si", 0.999, 0.5017, 0.0749], ["Si", 0.2482, 0.7513, 0.0742], ["Si", 0.4968, 0.0038, 0.0741], ["Si", 0.7483, 0.2528, 0.0748], ["Si", 0.4985, 0.5016, 0.0761], ["Si", 0.7416, 0.7588, 0.0759], ["Si", 0.1253, 0.3778, 0.0358], ["Si", 0.3714, 0.1325, 0.0365], ["Si", 0.1219, 0.8791, 0.0357], ["Si", 0.3753, 0.6233, 0.0369], ["Si", 0.6202, 0.3791, 0.0364], ["Si", 0.8804, 0.1284, 0.0384], ["Si", 0.618, 0.8812, 0.034], ["Si", 0.8703, 0.6347, 0.0401], ["Si", 0.0214, 0.2321, 0.9978], ["Si", 0.2292, 0.0271, 0.9984], ["Si", 0.9679, 0.7745, 0.9995], ["Si", 0.2691, 0.4833, 0.9973], ["Si", 0.4738, 0.2747, 0.9966], ["Si", 0.7716, 0.9926, 0.0], ["Si", 0.5101, 0.7295, 0.9965], ["Si", 0.7294, 0.5327, 0.002], ["O", 0.4462, 0.7614, 0.9572], ["O", 0.3342, 0.1478, 0.4363], ["Ca", 0.7762, 0.9871, 0.4266], ["Ca", 0.8589, 0.9392, 0.9164], ["O", 0.3189, 0.1029, 0.7357], ["Ca", 0.8268, 0.66, 0.748], ["Ca", 0.265, 0.6982, 0.5022], ["O", 0.3776, 0.2409, 0.5382], ["O", 0.7908, 0.4856, 0.9632], ["O", 0.921, 0.9256, 0.5572], ["O", 0.2791, 0.003, 0.583], ["Ca", 0.1776, 0.4894, 0.8584], ["O", 0.9366, 0.7148, 0.6726], ["Ca", 0.5309, 0.8224, 0.4532], ["O", 0.8671, 0.0529, 0.4796], ["Ca", 0.3051, 0.6368, 0.6057], ["Ca", 0.6805, 0.8049, 0.8496], ["Ca", 0.2156, 0.9698, 0.4542], ["Ca", 0.2252, 0.7588, 0.9528], ["O", 0.561, 0.9865, 0.5652], ["O", 0.0097, 0.7141, 0.9606], ["O", 0.5637, 0.0026, 0.4185], ["O", 0.9882, 0.4558, 0.8868], ["O", 0.1866, 0.5385, 0.6732], ["Ca", 0.1292, 0.3972, 0.6292], ["O", 0.9802, 0.9377, 0.4144], ["Ca", 0.0013, 0.504, 0.9464], ["O", 0.1696, 0.3061, 0.4288], ["Ca", 0.1194, 0.893, 0.567], ["O", 0.115, 0.7241, 0.5998], ["Ca", 0.2314, 0.0117, 0.8993], ["Ca", 0.913, 0.2546, 0.733], ["Ca", 0.143, 0.7506, 0.6642], ["O", 0.7214, 0.6483, 0.8005], ["O", 0.7447, 0.1966, 0.4158], ["O", 0.0474, 0.7234, 0.486], ["O", 0.3767, 0.7581, 0.7427], ["O", 0.6077, 0.2195, 0.4932], ["Ca", 0.4, 0.2792, 0.8735], ["Ca", 0.5514, 0.5466, 0.8308], ["O", 0.8937, 0.3568, 0.3928], ["Ca", 0.0068, 0.7332, 0.4233], ["Ca", 0.2171, 0.1778, 0.8093], ["O", 0.2116, 0.9575, 0.8129], ["Ca", 0.9743, 0.1404, 0.5369], ["O", 0.3716, 0.3793, 0.9849], ["O", 0.5394, 0.2229, 0.9597], ["Ca", 0.3571, 0.9304, 0.7022], ["O", 0.4613, 0.7436, 0.8282], ["O", 0.7739, 0.1813, 0.5615], ["O", 0.824, 0.4699, 0.7258], ["O", 0.2245, 0.7159, 0.4183], ["O", 0.8661, 0.8806, 0.9853], ["Ca", 0.2277, 0.2872, 0.7135], ["O", 0.1961, 0.2694, 0.8657], ["O", 0.8772, 0.4842, 0.6203], ["O", 0.3869, 0.8691, 0.3939], ["Ca", 0.7307, 0.6856, 0.9258], ["Ca", 0.8609, 0.268, 0.6184], ["Ca", 0.4232, 0.3648, 0.6509], ["O", 0.9183, 0.0403, 0.7392], ["O", 0.3596, 0.7673, 0.6531], ["O", 0.256, 0.2372, 0.6511], ["O", 0.0354, 0.5276, 0.4193], ["O", 0.3819, 0.495, 0.8651], ["O", 0.8779, 0.7702, 0.8776], ["O", 0.0919, 0.653, 0.8244], ["Ca", 0.5722, 0.2317, 0.573], ["Ca", 0.076, 0.1157, 0.6528], ["O", 0.636, 0.6115, 0.8805], ["Ca", 0.9027, 0.9116, 0.6911], ["O", 0.2376, 0.7984, 0.8935], ["Ca", 0.1212, 0.0244, 0.7495], ["Ca", 0.9553, 0.2137, 0.4479], ["Ca", 0.2728, 0.7572, 0.8006], ["Ca", 0.2446, 0.2636, 0.49], ["O", 0.8455, 0.0566, 0.6464], ["O", 0.2848, 0.9694, 0.9609], ["Ca", 0.7487, 0.3424, 0.5183], ["Ca", 0.9091, 0.6881, 0.6102], ["Ca", 0.641, 0.4063, 0.705], ["O", 0.9627, 0.2846, 0.9591], ["O", 0.1327, 0.097, 0.3989], ["O", 0.4259, 0.3823, 0.7167], ["O", 0.4605, 0.4311, 0.4146], ["Ca", 0.2591, 0.4966, 0.4242], ["O", 0.6216, 0.946, 0.8037], ["O", 0.6722, 0.2012, 0.729], ["O", 0.6595, 0.8746, 0.9093], ["O", 0.3628, 0.87, 0.4851], ["O", 0.0993, 0.2368, 0.7608], ["O", 0.6135, 0.6213, 0.3952], ["O", 0.3993, 0.6724, 0.5501], ["Ca", 0.8951, 0.5961, 0.8464], ["O", 0.5555, 0.5575, 0.6664], ["O", 0.5368, 0.9652, 0.6657], ["Ca", 0.4753, 0.2154, 0.7548], ["Ca", 0.2546, 0.2077, 0.5878], ["O", 0.9998, 0.2966, 0.6752], ["Ca", 0.5239, 0.9976, 0.9368], ["O", 0.0202, 0.034, 0.891], ["Ca", 0.6604, 0.1209, 0.6715], ["O", 0.124, 0.1287, 0.9854], ["O", 0.2487, 0.4905, 0.4884], ["Ca", 0.4116, 0.4555, 0.5416], ["O", 0.6294, 0.6374, 0.9866], ["Ca", 0.6156, 0.7653, 0.6679], ["Ca", 0.956, 0.5058, 0.6806], ["O", 0.6988, 0.7508, 0.6045], ["Ca", 0.6905, 0.0518, 0.5145], ["O", 0.6736, 0.8465, 0.4963], ["Ca", 0.5403, 0.2213, 0.4371], ["O", 0.1615, 0.0786, 0.5042], ["Ca", 0.4446, 0.0035, 0.8301], ["O", 0.1255, 0.9425, 0.6888], ["O", 0.6128, 0.4327, 0.5573], ["O", 0.6209, 0.2931, 0.6364], ["Ca", 0.4259, 0.6869, 0.8898], ["O", 0.4216, 0.209, 0.8147], ["Ca", 0.8876, 0.8544, 0.5006], ["Ca", 0.7303, 0.0146, 0.757], ["O", 0.7831, 0.7744, 0.4188], ["Ca", 0.5647, 0.7776, 0.7718], ["Ca", 0.0231, 0.2431, 0.8939], ["Ca", 0.042, 0.5079, 0.485], ["Ca", 0.6681, 0.5108, 0.6132], ["Ca", 0.4308, 0.9246, 0.6153], ["O", 0.7155, 0.82, 0.7244], ["O", 0.3177, 0.43, 0.5981], ["Ca", 0.765, 0.9691, 0.5954], ["Ca", 0.0689, 0.8384, 0.8568], ["O", 0.7418, 0.0654, 0.9616], ["O", 0.9531, 0.3301, 0.4976], ["Ca", 0.3725, 0.5996, 0.7003], ["O", 0.0501, 0.2183, 0.5933], ["Ca", 0.7436, 0.2748, 0.9623], ["Ca", 0.378, 0.0302, 0.5287], ["O", 0.422, 0.0706, 0.8884], ["O", 0.2085, 0.5442, 0.961], ["Ca", 0.5834, 0.7723, 0.5496]]}, "structure_after_r2scan": {"lattice_angstrom": [[10.88, 0.0, 0.0], [0.0, 10.88, 0.0], [0.0, 0.0, 35.83]], "sites_fractional": [["Si", 0.0294, 0.0077, 0.3754], ["Si", 0.2353, 0.2162, 0.396], ["Si", 0.9864, 0.4706, 0.3798], ["Si", 0.2757, 0.7664, 0.3784], ["Si", 0.4882, 0.9736, 0.3785], ["Si", 0.7838, 0.2639, 0.3774], ["Si", 0.5206, 0.5089, 0.3806], ["Si", 0.7252, 0.7168, 0.3821], ["Si", 0.1386, 0.3643, 0.345], ["Si", 0.3755, 0.1298, 0.3464], ["Si", 0.1355, 0.8693, 0.3386], ["Si", 0.3795, 0.6179, 0.3419], ["Si", 0.6332, 0.373, 0.3423], ["Si", 0.8854, 0.1215, 0.3395], ["Si", 0.6282, 0.8641, 0.3416], ["Si", 0.8739, 0.6162, 0.3439], ["Si", 0.0077, 0.2548, 0.3035], ["Si", 0.2575, 0.0061, 0.3038], ["Si", 0.9972, 0.7459, 0.3045], ["Si", 0.2469, 0.4968, 0.3044], ["Si", 0.4999, 0.249, 0.3053], ["Si", 0.7503, 0.9976, 0.3041], ["Si", 0.4991, 0.7471, 0.3031], ["Si", 0.7508, 0.4997, 0.3032], ["Si", 0.125, 0.125, 0.2657], ["Si", 0.375, 0.375, 0.2657], ["Si", 0.125, 0.625, 0.2657], ["Si", 0.375, 0.875, 0.2657], ["Si", 0.625, 0.125, 0.2657], ["Si", 0.875, 0.375, 0.2657], ["Si", 0.625, 0.625, 0.2657], ["Si", 0.875, 0.875, 0.2657], ["Si", 0.0, 0.0, 0.2277], ["Si", 0.25, 0.25, 0.2277], ["Si", 0.0, 0.5, 0.2277], ["Si", 0.25, 0.75, 0.2277], ["Si", 0.5, 0.0, 0.2277], ["Si", 0.75, 0.25, 0.2277], ["Si", 0.5, 0.5, 0.2277], ["Si", 0.75, 0.75, 0.2277], ["Si", 0.125, 0.375, 0.1898], ["Si", 0.375, 0.125, 0.1898], ["Si", 0.125, 0.875, 0.1898], ["Si", 0.375, 0.625, 0.1898], ["Si", 0.625, 0.375, 0.1898], ["Si", 0.875, 0.125, 0.1898], ["Si", 0.625, 0.875, 0.1898], ["Si", 0.875, 0.625, 0.1898], ["Si", 0.0, 0.25, 0.1518], ["Si", 0.25, 0.0, 0.1518], ["Si", 0.0, 0.75, 0.1518], ["Si", 0.25, 0.5, 0.1518], ["Si", 0.5, 0.25, 0.1518], ["Si", 0.75, 0.0, 0.1518], ["Si", 0.5, 0.75, 0.1518], ["Si", 0.75, 0.5, 0.1518], ["Si", 0.125, 0.125, 0.1139], ["Si", 0.375, 0.375, 0.1139], ["Si", 0.125, 0.625, 0.1139], ["Si", 0.375, 0.875, 0.1139], ["Si", 0.625, 0.125, 0.1139], ["Si", 0.875, 0.375, 0.1139], ["Si", 0.625, 0.625, 0.1139], ["Si", 0.875, 0.875, 0.1139], ["Si", 0.9993, 0.001, 0.0768], ["Si", 0.2465, 0.2535, 0.0763], ["Si", 0.9988, 0.501, 0.075], ["Si", 0.2472, 0.7514, 0.0747], ["Si", 0.497, 0.0031, 0.0747], ["Si", 0.7481, 0.2525, 0.075], ["Si", 0.497, 0.5024, 0.0761], ["Si", 0.7422, 0.7569, 0.0759], ["Si", 0.123, 0.3748, 0.0364], ["Si", 0.3706, 0.1314, 0.0379], ["Si", 0.1185, 0.8779, 0.037], ["Si", 0.3701, 0.6218, 0.0369], ["Si", 0.6184, 0.3775, 0.0371], ["Si", 0.8779, 0.1265, 0.0384], ["Si", 0.6159, 0.8783, 0.0347], ["Si", 0.8693, 0.6309, 0.0398], ["Si", 0.0208, 0.2286, 0.9981], ["Si", 0.2278, 0.025, 0.001], ["Si", 0.967, 0.7725, 0.0002], ["Si", 0.2653, 0.4785, 0.9976], ["Si", 0.4716, 0.2721, 0.9979], ["Si", 0.7687, 0.988, 0.0006], ["Si", 0.5077, 0.7274, 0.9975], ["Si", 0.7269, 0.529, 0.0019], ["O", 0.4503, 0.758, 0.9571], ["O", 0.3352, 0.1563, 0.4273], ["Ca", 0.772, 0.991, 0.4225], ["Ca", 0.8432, 0.9299, 0.9166], ["O", 0.2673, 0.0892, 0.7336], ["Ca", 0.77, 0.6484, 0.7396], ["Ca", 0.2422, 0.6951, 0.4975], ["O", 0.3428, 0.2277, 0.5397], ["O", 0.7829, 0.4807, 0.9626], ["O", 0.8821, 0.9104, 0.5565], ["O", 0.2104, 0.9836, 0.5769], ["Ca", 0.1522, 0.4737, 0.8538], ["O", 0.8893, 0.6917, 0.6808], ["Ca", 0.5188, 0.8127, 0.4511], ["O", 0.8353, 0.0314, 0.4804], ["Ca", 0.2514, 0.6187, 0.6074], ["Ca", 0.6593, 0.8041, 0.8466], ["Ca", 0.229, 0.9744, 0.4429], ["Ca", 0.2261, 0.7544, 0.9555], ["O", 0.5102, 0.975, 0.5637], ["O", 0.0147, 0.7135, 0.9619], ["O", 0.5582, 0.9978, 0.4186], ["O", 0.9683, 0.4505, 0.886], ["O", 0.1427, 0.5155, 0.6737], ["Ca", 0.0793, 0.379, 0.6282], ["O", 0.9805, 0.9458, 0.4141], ["Ca", 0.9921, 0.5059, 0.9451], ["O", 0.1661, 0.3104, 0.4262], ["Ca", 0.0695, 0.8412, 0.5637], ["O", 0.0564, 0.6989, 0.6057], ["Ca", 0.2092, 0.0137, 0.9066], ["Ca", 0.8659, 0.2369, 0.7329], ["Ca", 0.0953, 0.7294, 0.6681], ["O", 0.6794, 0.6511, 0.7957], ["O", 0.7373, 0.1969, 0.4148], ["O", 0.026, 0.7099, 0.4903], ["O", 0.3333, 0.7436, 0.739], ["O", 0.5691, 0.2115, 0.4909], ["Ca", 0.3715, 0.2699, 0.869], ["Ca", 0.522, 0.5476, 0.8266], ["O", 0.8873, 0.3632, 0.3922], ["Ca", 0.9999, 0.7373, 0.4267], ["Ca", 0.1742, 0.1598, 0.8088], ["O", 0.1681, 0.9416, 0.8098], ["Ca", 0.9296, 0.1234, 0.5391], ["O", 0.3697, 0.3761, 0.9856], ["O", 0.5367, 0.2164, 0.9615], ["Ca", 0.3035, 0.9185, 0.6997], ["O", 0.4183, 0.7396, 0.825], ["O", 0.7321, 0.1633, 0.5593], ["O", 0.7732, 0.4475, 0.7248], ["O", 0.2164, 0.721, 0.4181], ["O", 0.8634, 0.8762, 0.9861], ["Ca", 0.1749, 0.2696, 0.7114], ["O", 0.1677, 0.2609, 0.8641], ["O", 0.8285, 0.4654, 0.6242], ["O", 0.3786, 0.8719, 0.3928], ["Ca", 0.6895, 0.6869, 0.924], ["Ca", 0.8111, 0.2506, 0.6185], ["Ca", 0.3724, 0.3454, 0.6491], ["O", 0.871, 0.025, 0.7388], ["O", 0.3095, 0.7529, 0.6519], ["O", 0.2102, 0.2141, 0.648], ["O", 0.0294, 0.5338, 0.4191], ["O", 0.3552, 0.4847, 0.8597], ["O", 0.8563, 0.7623, 0.8774], ["O", 0.0694, 0.6459, 0.8253], ["Ca", 0.5304, 0.2169, 0.57], ["Ca", 0.0314, 0.0951, 0.6497], ["O", 0.599, 0.6197, 0.8769], ["Ca", 0.8526, 0.8989, 0.6906], ["O", 0.221, 0.8048, 0.8967], ["Ca", 0.0732, 0.0105, 0.7491], ["Ca", 0.9784, 0.1733, 0.4553], ["Ca", 0.2325, 0.7458, 0.796], ["Ca", 0.2654, 0.2604, 0.4819], ["O", 0.7939, 0.0395, 0.6447], ["O", 0.2876, 0.9636, 0.9645], ["Ca", 0.7144, 0.329, 0.516], ["Ca", 0.8545, 0.6686, 0.6172], ["Ca", 0.5934, 0.3858, 0.7018], ["O", 0.96, 0.2836, 0.96], ["O", 0.1296, 0.104, 0.3938], ["O", 0.3765, 0.3646, 0.7146], ["O", 0.4553, 0.4377, 0.415], ["Ca", 0.2497, 0.4993, 0.4225], ["O", 0.5804, 0.9398, 0.8026], ["O", 0.6212, 0.1841, 0.7259], ["O", 0.643, 0.8802, 0.9061], ["O", 0.3496, 0.8655, 0.4821], ["O", 0.0514, 0.2231, 0.761], ["O", 0.6105, 0.6243, 0.3964], ["O", 0.3444, 0.6701, 0.5525], ["Ca", 0.8785, 0.5913, 0.846], ["O", 0.504, 0.5412, 0.6647], ["O", 0.4724, 0.9566, 0.6614], ["Ca", 0.4257, 0.199, 0.7526], ["Ca", 0.2045, 0.1946, 0.5846], ["O", 0.9615, 0.2739, 0.6763], ["Ca", 0.5095, 0.9979, 0.9358], ["O", 0.0028, 0.029, 0.8923], ["Ca", 0.6057, 0.1014, 0.6688], ["O", 0.1247, 0.1261, 0.9852], ["O", 0.237, 0.4846, 0.4867], ["Ca", 0.368, 0.4485, 0.5428], ["O", 0.6259, 0.6341, 0.9881], ["Ca", 0.546, 0.756, 0.6651], ["Ca", 0.9166, 0.4804, 0.6831], ["O", 0.6518, 0.738, 0.6057], ["Ca", 0.6478, 0.0379, 0.5108], ["O", 0.6392, 0.8233, 0.4995], ["Ca", 0.5353, 0.2224, 0.4319], ["O", 0.1465, 0.092, 0.488], ["Ca", 0.4049, 0.9858, 0.8314], ["O", 0.0765, 0.9264, 0.688], ["O", 0.5725, 0.4216, 0.5557], ["O", 0.5755, 0.2791, 0.6347], ["Ca", 0.3914, 0.6784, 0.8852], ["O", 0.3786, 0.1875, 0.8123], ["Ca", 0.8462, 0.8318, 0.5001], ["Ca", 0.6813, 0.0051, 0.7548], ["O", 0.781, 0.7751, 0.4204], ["Ca", 0.5201, 0.7747, 0.7694], ["Ca", 0.9999, 0.2383, 0.8943], ["Ca", 0.0246, 0.4852, 0.4836], ["Ca", 0.6201, 0.4928, 0.613], ["Ca", 0.3665, 0.9126, 0.6116], ["O", 0.6595, 0.8185, 0.7194], ["O", 0.2659, 0.415, 0.5971], ["Ca", 0.7192, 0.9528, 0.5928], ["Ca", 0.0531, 0.8353, 0.8582], ["O", 0.736, 0.0582, 0.9621], ["O", 0.9223, 0.3143, 0.4981], ["Ca", 0.3274, 0.5759, 0.7005], ["O", 0.0002, 0.2093, 0.5932], ["Ca", 0.7392, 0.2675, 0.9641], ["Ca", 0.3285, 0.0175, 0.5267], ["O", 0.3954, 0.0692, 0.889], ["O", 0.2039, 0.5376, 0.961], ["Ca", 0.5352, 0.762, 0.5503]]}, "definitions": "The barrier for holes is the channel's valence edge less the insulator's, and that for electrons is the insulator's conduction edge less the channel's. By our own rule, the glass's valence edge passes over one filled level for every 20 anions, which in oxides usually puts it 0.2 to 0.7 eV under the highest, and with nitrogen can put it further. Its conduction edge passes over up to as many empty levels that are spread over fewer than ten atoms.", "run_times": ["r²SCAN and HSE06 on the channel's crystal in our DFT code (8 atoms): 26 s on 16 vCPUs (Intel Xeon).", "melt, quench and vibrations of the glass with PET-MAD, 6 runs (112 atoms): 1,870 to 2,284 s each on 4 vCPUs (AMD EPYC).", "r²SCAN relaxation of the glass in our DFT code, 6 runs (112 atoms): 133 to 741 s each on 16 vCPUs (AMD EPYC).", "levels of the glass in our DFT code, once with HSE06 and twice with dielectric-dependent PBE0, 6 runs (112 atoms): 326 to 710 s each on 16 vCPUs (AMD EPYC, Intel Xeon).", "melt and quench of the insulator on the channel with PET-MAD, 10 runs (228 atoms): 492 to 1,192 s each on 16 vCPUs (AMD EPYC, Intel Xeon).", "r²SCAN relaxation of the stack in our DFT code, 10 runs (228 atoms): 151 to 983 s each on 16 vCPUs (AMD EPYC, Intel Xeon)."]}